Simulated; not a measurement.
{"formula": "Ba2ZnN", "space_group": "Pnma", "property": "relaxed structure and formation energy", "method": {"name": "r²SCAN+rVV10", "program": "dft"}, "notes": ["DFT took every step of the relaxation. No distortion of lower symmetry was looked for, except any that an order of spins or orbitals brings, so the crystal may be unstable against one.", "The hull is built from a list of measured and predicted phases of these elements, in the same method. Most of those were relaxed by a learned potential and then loosely by DFT, which in a few left the potential's cell as it was.", "The states at the Fermi level are averaged over about 0.1 eV.", "A label such as Ba1 counts that element's sites, in the structure's order.", "The formation energy is relative to bcc Ba, hcp Zn and N₂ molecules.", "Our list of phases has no other structure of this formula, so none was compared."], "structure": {"cell": {"a": 7.773, "b": 5.537, "c": 10.737}, "sites": [["Ba", "4c", 0.0402, 0.25, 0.2018], ["Ba", "4c", 0.1353, 0.25, 0.5816], ["Zn", "4c", 0.2112, 0.25, 0.9151], ["N", "4c", 0.3344, 0.25, 0.0701]], "relaxed_in": "r²SCAN+rVV10", "before_relaxation": {"source": "a calculated one from the Alexandria database", "space_group": "Pnma", "cell": {"a": 7.987, "b": 5.611, "c": 10.891}, "sites": [["Ba", "4c", 0.0421, 0.25, 0.1975], ["Ba", "4c", 0.1339, 0.25, 0.58], ["Zn", "4c", 0.2151, 0.25, 0.9113], ["N", "4c", 0.3333, 0.25, 0.0684]]}}, "values": {"formation_energy_eV_per_atom": -0.455, "energy_above_hull_meV_per_atom": 85, "cohesive_energy_eV_per_atom": 3.19, "band_gap_eV": 0.0, "states_at_fermi_level_per_eV_per_atom": 0.47, "unenhanced_sommerfeld_coefficient_mJ_per_K2_per_mol_of_atoms": 1.1, "density_g_per_cm3": 5.09, "volume_Å3_per_atom": 28.88, "magnetic_order": "none", "dimensions_of_bonding": 3, "is_polar": false, "nearest_neighbours_Å": {"Zn–N": 1.92, "Ba–N": 2.69}, "neighbours": {"Ba1": "2 N at 2.69 and 2.93 Å (155° apart) and 3 Zn (1 at 3.35 and 2 at 3.61 Å)", "Ba2": "3 N (2 at 2.78 and 1 at 2.85 Å) and 4 Zn (1 at 3.30, 2 at 3.50 and 1 at 3.63 Å)", "Zn": "1 N at 1.92 Å and 7 Ba at 3.30 to 3.63 Å", "N": "1 Zn at 1.92 Å and 5 Ba at 2.69 to 2.93 Å [NZnBa₅ octahedron, angles 85 to 95°]"}, "shortest_distances_of_other_pairs_Å": {"Ba–Ba": 3.86}, "lowest_mixture_of_other_formulas": [{"formula": "Ba12N7", "space_group": "P2/m", "share_of_atoms": 0.475, "formation_energy_eV_per_atom": -0.672, "structure_is_from": "our own calculations"}, {"formula": "BaZn5", "space_group": "Cmcm", "share_of_atoms": 0.3, "formation_energy_eV_per_atom": -0.259, "structure_is_from": "the Materials Project"}, {"formula": "Ba2N", "space_group": "R-3m", "share_of_atoms": 0.225, "formation_energy_eV_per_atom": -0.637, "structure_is_from": "the Materials Project"}], "energy_above_that_mixture_meV_per_atom": 85}, "notes_on_the_results": {"notes": ["Through its 2 N, Ba1 shares corners with 8 Ba (Ba–N–Ba 85 to 177°). Through its 3 N, Ba2 shares edges with 2 Ba, and corners with 8 Ba (Ba–N–Ba 85 to 177°). That count leaves out Zn.", "No moments survive from a start with parallel spins."], "on_the_method": {"known_error": "On compounds with a large volume per atom in our tests, it missed measured formation enthalpies by 0.06 eV per atom and volumes by 1.7% on average. Its competing phases and elements may have used any of our builds. Put on one zero, their energies agreed within 0.13 meV per atom in nine of ten, but about one magnetic run in fifty ended in another state."}}, "run_times": {"relaxation_and_ground_state": ["The learned potential PET-MAD, first guess at the structure, which DFT may not use (16 atoms): 19 s on 4 vCPUs (AMD EPYC).", "r²SCAN+rVV10 single point, 4 runs (16 atoms): from 16 s (80 k-points, light settings) to 41 s (24 k-points, spin-polarised) on 4 vCPUs (Intel Xeon), summing to 99 s.", "r²SCAN+rVV10 single point, 13 runs: from 8 s (16 atoms, 80 k-points, spin-polarised, light settings) to 28 s (16 atoms, 210 k-points, spin-polarised) on 16 vCPUs, summing to 3.8 min.", "r²SCAN+rVV10 relaxation, 3 runs (16 atoms): from 12 s (90 k-points, 5 steps) to 37 s (90 k-points, spin-polarised, 6 steps) on 16 vCPUs (AMD EPYC), summing to 73 s.", "r²SCAN+rVV10 single point with band energies (16 atoms, 96 k-points, bands at 116 k-points): 21 s on 16 vCPUs (AMD EPYC).", "Together these used 93 vCPU-minutes."]}}